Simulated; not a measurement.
{"property": "binding energies and charge levels of a defect pair", "host": "diamond", "formula": "C", "space_group": "Fd-3m", "defect": "Al on a site of C next to Mg on a site of C", "symbol": "Al_C–Mg_C", "method": "The defects' values and the gaps are calculated by DFT, and not measured. The main ones are the hybrid HSE06's, with r²SCAN's beside them where those were obtained. The program is the DFT code, a plane-wave PAW code, at 420 eV, with one mean-value k-point in each supercell. In every functional the cell is held at r²SCAN's lattice, and the host's sites and the distances between them are r²SCAN's. At each charge r²SCAN relaxed many starts in the small cell (sites, bonds made or broken, spins and random moves), and the best of those in the main cell. HSE06 then relaxed the best few at the charges that might be stable, with further starts where a carrier might settle on one atom. In the main cell the lowest states' energies add r²SCAN's change from that k-point to a 2×2×2 mesh. Charged cells have Kumagai and Oba's correction (Phys. Rev. B 89, 195205), by our own code, with the static permittivity. Band edges are the perfect crystal's in the same functional, a hybrid's from a coarse mesh plus r²SCAN's change to a fine one, and they aren't shifted to the measured gap. As a check of the size, r²SCAN's lowest structures were relaxed again in the large cell. There is no spin–orbit coupling, dispersion term or vibrational energy. Each run's spin is collinear and fixed. Open shells with no net spin were tried only on dangling bonds in a covalent crystal, or where some moments had turned over by themselves. Holes on separate anions were mostly tried only with parallel spins, so their net spin is undecided.", "known_error": "Against 60 measured levels of pairs, most of them in Si and none a deep one in an oxide, this method's HSE06 missed by 0.09 eV on average and by at most 0.42, so close levels or spins may be in the wrong order, and 14 of the 60 came out metastable or at or beyond a band's edge. Against 18 measured binding energies HSE06 missed by 0.21 eV on average and by at most 0.74, nearly always binding too strongly. Other functionals' values weren't checked against measurements. Levels in wide-gap oxides and nitrides are probably less sure, since they move with the share of exact exchange. The large cell moved about 95% of r²SCAN's levels and bindings by 0.09 eV or less, though it tends to move a layered host's further. Searching 61 defects again, with three times the random moves, found a lower state in HSE06 for 5 of them, by 0.2 to 0.5 eV, and at 7 of 183 stable charges.", "definitions": "The two parts are nearest neighbours of their kinds of site, and an interstitial lies beside its partner or on an atom beside it. A binding energy is the separate parts' energy less the pair's, so it's positive where they attract. At a fixed charge the parts share it in the cheapest way that their counted states allow, which may leave a hole (h⁺) or an electron (e⁻) to the crystal. At a given Fermi level each has its own stable charge, and electrons come and go at that level. A neutral defect is the lowest of its neutral state and its charged ones with their carriers given to the crystal, at the band's edge or self-trapped. Each charge has the lowest sites, shape and spin that were found for it, so a level may join states on unlike sites. Levels are thermodynamic. Stable charges, structures and unlabelled values are HSE06's. A level at or just beyond an edge is of a localised state, and may lie inside the real gap, above all where HSE06's is too narrow. Another functional's values are for the same charges, from its own valence band, and may lie outside its own gap. They're left out where no such state was obtained in it, or its lowest isn't counted. A state isn't counted if a carrier has over 30% of its weight spread on the far half of the atoms, so shallow, hydrogen-like levels are missing, and such a donor or acceptor shows as charged across the gap. Nor is one in which the host breaks down at an extreme charge, by joining its anions with more holes than the parts bring or by further atoms leaving their sites, though most that have a milder charge's shape do count, as do most pairs with v_O at +2. Such states weren't searched in full. A state's energy is its cell's less the perfect cell's, with its electrons exchanged at the valence band's top and no reservoir for its atoms. Its nearest atoms are in Å from its middle. An atom's moment is the spin in its share of the cell, which can be a neighbour's dangling bond's. A small v is a vacancy.", "notes_with_values_in_HSE06_unless_they_name_another_method": ["Some of these results are doubtful; see the notes after them."], "band_gap_eV": {"HSE06": 5.3, "r2SCAN": 4.36}, "binding_energies": {"at_fixed_charge": [{"reaction": "Al_C(0) + Mg_C(+1) → Al_C–Mg_C(+1)", "binding_eV": {"HSE06": 3.92, "r2SCAN": 3.61, "r2SCAN_in_the_large_cell": 3.59}}, {"reaction": "Al_C(-1) + Mg_C(+1) → Al_C–Mg_C(0)", "binding_eV": {"HSE06": 3.97, "r2SCAN": 3.85, "r2SCAN_in_the_large_cell": 3.85}}, {"reaction": "Al_C(-1) + Mg_C(0) → Al_C–Mg_C(-1)", "binding_eV": {"HSE06": 3.81, "r2SCAN": 3.58, "r2SCAN_in_the_large_cell": 3.56}}], "by_fermi_level_in_HSE06": [{"fermi_level": "the valence band's top", "reaction": "Al_C(+1) + Mg_C(+1) + e⁻ → Al_C–Mg_C(+1)", "binding_eV": {"HSE06": 3.83}}, {"fermi_level": "mid-gap", "reaction": "Al_C(-1) + Mg_C(-1) → Al_C–Mg_C(-1) + e⁻", "binding_eV": {"HSE06": 3.26}}, {"fermi_level": "the conduction band's bottom", "reaction": "Al_C(-1) + Mg_C(-2) → Al_C–Mg_C(-1) + 2 e⁻", "binding_eV": {"HSE06": -1.78}}], "between_neutral_defects_in_HSE06": {"binding_eV": {"HSE06": 4.4}, "with_their_carriers_in_the_crystal": []}}, "stable_charges_in_HSE06": [1, 0, -1], "charge_transition_levels": [{"transition": "(+1/0)", "above_valence_band_eV": {"HSE06": 0.83, "r2SCAN": 0.33, "r2SCAN_in_the_large_cell": 0.33}, "below_conduction_band_in_HSE06_eV": 4.48}, {"transition": "(0/-1)", "above_valence_band_eV": {"HSE06": 1.48, "r2SCAN": 1.15, "r2SCAN_in_the_large_cell": 1.18}, "below_conduction_band_in_HSE06_eV": 3.83}], "parts_alone": {"Al_C": {"stable_charges_in_HSE06": [1, 0, -1], "charge_transition_levels": [{"transition": "(+1/0)", "above_valence_band_eV": {"HSE06": 0.09, "r2SCAN": -0.12, "r2SCAN_in_the_large_cell": -0.05}, "below_conduction_band_in_HSE06_eV": 5.22}, {"transition": "(0/-1)", "above_valence_band_eV": {"HSE06": 0.88, "r2SCAN": 0.57, "r2SCAN_in_the_large_cell": 0.6}, "below_conduction_band_in_HSE06_eV": 4.43}]}, "Mg_C": {"stable_charges_in_HSE06": [1, 0, -1, -2], "charge_transition_levels": [{"transition": "(+1/0)", "above_valence_band_eV": {"HSE06": 1.32, "r2SCAN": 0.88, "r2SCAN_in_the_large_cell": 0.88}, "below_conduction_band_in_HSE06_eV": 3.99}, {"transition": "(0/-1)", "above_valence_band_eV": {"HSE06": 2.1, "r2SCAN": 1.68, "r2SCAN_in_the_large_cell": 1.69}, "below_conduction_band_in_HSE06_eV": 3.2}, {"transition": "(-1/-2)", "above_valence_band_eV": {"HSE06": 2.92, "r2SCAN": 2.5, "r2SCAN_in_the_large_cell": 2.5}, "below_conduction_band_in_HSE06_eV": 2.38}]}}, "states": [{"method": "HSE06, with r²SCAN's change to the finer mesh in its energy", "charge": 1, "stable_for_fermi_levels_eV": [0.0, 0.83], "net_spin_μB": 2, "structure": "One Al lies between the sites, with 9 C at 1.78 to 2.11 Å and 1 Mg at 2.12 Å. One Mg lies 0.53 Å from a 4-fold site of C, with 6 C at 1.99 to 2.25 Å and 1 Al at 2.12 Å. A 4-fold site of C is empty, 1.11 Å from the Al and 1.01 Å from the Mg. Those two atoms are 2.12 Å apart. Its largest moments, in μB, are 0.44 on C, 0.43 on C, 0.43 on C and 0.11 on Mg.", "energy_eV": {"HSE06": -1945.402}, "of_which_Kumagai_Oba_correction_eV": 0.393, "nearest_atoms": ["Al 0.62 -0.62 0.62", "Mg -0.60 0.60 -0.60", "C -1.10 -0.95 0.95", "C 0.95 1.10 0.95", "C 0.95 -0.95 -1.10", "C 1.84 0.10 1.84", "C -0.10 -1.84 1.84", "C 1.84 -1.84 -0.10", "C -1.92 -0.10 -1.92", "C 0.10 1.92 -1.92", "C -1.92 1.92 0.10", "C 2.71 -0.87 0.86", "C 0.86 -0.86 2.71", "C 0.87 -2.71 0.86"]}, {"method": "HSE06, with r²SCAN's change to the finer mesh in its energy", "charge": 0, "stable_for_fermi_levels_eV": [0.83, 1.48], "net_spin_μB": 1, "structure": "One Mg lies between the sites, with 9 C at 1.82 to 2.09 Å and 1 Al at 2.16 Å. One Al lies 0.52 Å from a 4-fold site of C, with 6 C at 1.88 to 2.26 Å and 1 Mg at 2.16 Å. A 4-fold site of C is empty, 1.14 Å from the Mg and 1.02 Å from the Al. Those two atoms are 2.16 Å apart. Its largest moments, in μB, are 0.26 on C and 0.25 on C.", "energy_eV": {"HSE06": -1944.574}, "of_which_Kumagai_Oba_correction_eV": 0, "nearest_atoms": ["Mg -0.62 -0.64 -0.64", "Al 0.59 0.62 0.62", "C 1.16 -0.93 -0.93", "C -0.92 -0.92 1.15", "C -0.92 1.14 -0.92", "C 0.13 -1.83 -1.83", "C -1.81 0.12 -1.82", "C -1.81 -1.82 0.12", "C -0.09 1.86 1.86", "C 1.90 1.85 -0.10", "C 1.90 -0.10 1.86", "C -0.84 -0.86 -2.70", "C -0.84 -2.70 -0.86", "C -2.69 -0.86 -0.86"], "next_state_found": {"method": "HSE06", "higher_by_eV": {"HSE06": 0.83}, "net_spin_μB": 1, "structure": "One Al lies between the sites, with 9 C at 1.77 to 2.14 Å and 1 Mg at 2.14 Å. One Mg lies 0.47 Å from a 4-fold site of C, with 10 C at 1.91 to 2.60 Å and 1 Al at 2.14 Å. A 4-fold site of C is empty, 1.07 Å from the Al and 1.07 Å from the Mg. Those two atoms are 2.14 Å apart. Its largest moments, in μB, are 0.34 on C and 0.32 on C."}}, {"method": "HSE06, with r²SCAN's change to the finer mesh in its energy", "charge": -1, "stable_for_fermi_levels_eV": [1.48, 5.3], "net_spin_μB": 0, "structure": "One Mg lies between the sites, with 9 C at 1.82 to 2.11 Å and 1 Al at 2.18 Å. One Al lies 0.45 Å from a 4-fold site of C, with 6 C at 1.88 to 2.29 Å and 1 Mg at 2.18 Å. A 4-fold site of C is empty, 1.10 Å from the Mg and 1.09 Å from the Al. Those two atoms are 2.18 Å apart.", "energy_eV": {"HSE06": -1943.098}, "of_which_Kumagai_Oba_correction_eV": 0.195, "nearest_atoms": ["Mg -0.63 -0.63 -0.63", "Al 0.63 0.63 0.63", "C -0.94 -0.94 1.13", "C -0.95 1.13 -0.95", "C 1.13 -0.95 -0.95", "C -1.84 -1.84 0.10", "C -1.84 0.10 -1.84", "C 0.10 -1.84 -1.84", "C 1.84 1.84 -0.13", "C 1.84 -0.13 1.84", "C -0.13 1.84 1.84", "C -2.71 -0.87 -0.87", "C -0.87 -0.87 -2.71", "C -0.87 -2.71 -0.87"]}, {"method": "HSE06, with r²SCAN's change to the finer mesh in its energy", "charge": -2, "stable_for_fermi_levels_eV": null, "net_spin_μB": 1, "structure": "One Al lies 0.43 Å from a 4-fold site of C, with 6 C at 1.88 to 2.30 Å and 1 Mg at 2.20 Å. One Mg lies between the sites, with 9 C at 1.80 to 2.23 Å and 1 Al at 2.20 Å. A 4-fold site of C is empty, 1.11 Å from the Al and 1.10 Å from the Mg. Those two atoms are 2.20 Å apart. Of the host's other atoms, these have drawn apart: C–C from 1.54 to 2.28 Å. Its largest moments, in μB, are 0.48 on C and 0.23 on C.", "energy_eV": {"HSE06": -1937.559}, "of_which_Kumagai_Oba_correction_eV": 0.994}, {"method": "HSE06, with r²SCAN's change to the finer mesh in its energy", "charge": -3, "stable_for_fermi_levels_eV": null, "net_spin_μB": 0, "structure": "One Al lies 0.43 Å from a 4-fold site of C, with 6 C at 1.88 to 2.31 Å and 1 Mg at 2.22 Å. One Mg lies between the sites, with 9 C at 1.78 to 2.28 Å and 1 Al at 2.22 Å. A 4-fold site of C is empty, 1.12 Å from the Al and 1.13 Å from the Mg. Those two atoms are 2.22 Å apart. Of the host's other atoms, these have drawn apart: C–C from 1.54 to 2.48 Å.", "energy_eV": {"HSE06": -1931.595}, "of_which_Kumagai_Oba_correction_eV": 2.369}], "search": {"charges_tried": [-5, -4, -3, -2, -1, 0, 1, 2, 3], "r2SCAN_relaxations_in_the_small_cell": 368, "r2SCAN_relaxations_in_the_main_cell": 21, "HSE06_relaxations": 10}, "host_crystal": {"lattice": "relaxed in r²SCAN", "primitive_cell_Å": ["0.0000 1.7800 -1.7800", "-1.7800 -1.7800 0.0000", "0.0000 1.7800 1.7800"], "atoms_Å": ["C -1.3350 0.4450 -1.3350", "C -0.4450 1.3350 1.3350"], "static_permittivity_in_r2SCAN_xx_yy_zz": [5.8, 5.8, 5.8], "supercells": {"small": {"atoms": 96, "nearest_image_Å": 8.7}, "main": {"atoms": 216, "nearest_image_Å": 10.7, "matrix": [[-3, 0, 3], [-3, 0, -3], [-3, -6, -3]], "k_point": [0.23, -0.23, -0.25]}, "large": {"atoms": 512, "nearest_image_Å": 14.2}}}, "notes_on_the_results": {"notes_with_values_in_HSE06_unless_they_name_another_method": ["No state of Al_C–Mg_C(+2) was found, as each relaxation that ended had changed it into other defects or distorted the whole cell."]}, "run_times": ["search of many r²SCAN relaxations, four at a time, in the small cell, 13 runs (96 atoms): 108 to 909 s each on 16 vCPUs (AMD EPYC).", "r²SCAN relaxation, in the main cell, 25 runs: 29 to 219 s each on 8 vCPUs (AMD EPYC, Intel Xeon).", "HSE06 band edges, in the primitive cell (2 atoms): 8 s on 32 vCPUs (AMD EPYC).", "r²SCAN band edges, in the primitive cell, 2 runs (2 atoms): 6 to 27 s each on 32 vCPUs (AMD EPYC).", "HSE06 relaxation, in the main cell, 11 runs: 4 to 14 s each on one H100.", "r²SCAN single point, in the main cell on 2×2×2 k-points, 21 runs: 36 to 106 s each on 16 vCPUs (AMD EPYC, Intel Xeon).", "r²SCAN single point, in the main cell, 6 runs: 19 to 58 s each on 8 vCPUs (AMD EPYC, Intel Xeon).", "r²SCAN relaxation, in the large cell: 44 s on 32 vCPUs (AMD EPYC).", "r²SCAN relaxation, in the large cell, 4 runs: 6 to 9 s each on one H100."]}